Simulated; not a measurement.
{"formula": "NaPO3", "space_group": "P-1", "property": "infrared spectrum", "method": {"name": "r²SCAN, from the harmonic vibrations at Γ and the Born charges", "program": "dft", "known_error": "In our tests of r²SCAN on 200 measured infrared and Raman lines of 41 crystals, half of the frequencies were within 1.6% and nine in ten within 7%, soft ones worst, but no intensity was compared with a measurement."}, "notes": ["By symmetry, the optical modes are 45Ag, seen in Raman spectra alone; and 42Au, seen in infrared spectra alone.", "Only a few kinds of bond are examined in naming a mode's motion, so it may also stretch others.", "The lines are at their harmonic, transverse frequencies. Stability away from Γ wasn't calculated. Intensities are areas, averaged over directions and for a mole of the formula as it's written. A relative one has the largest as 100, and is null where symmetry forbids the line. Only the main shares of the kinetic energy are given.", "The remaining notes are on the crystal's structure and ground state.", "The gap in r²SCAN is typically 20 to 30% too narrow, by our tests."], "values": {"infrared_active_lines": 42, "strongest_line_cm-1": 857, "its_intensity_km_per_mol": 598, "total_intensity_km_per_mol": 2715, "highest_polar_longitudinal_frequency_cm-1": 1345, "lines": [{"frequency_cm-1": 58, "symmetry": "Ag", "relative_intensity": null, "raman_active": true, "kinetic_energy": "O 71%, P 22%"}, {"frequency_cm-1": 70, "symmetry": "Au", "relative_intensity": 0, "raman_active": false, "kinetic_energy": "O 78%"}, {"frequency_cm-1": 82, "symmetry": "Ag", "relative_intensity": null, "raman_active": true, "kinetic_energy": "O 47%, P 32%, Na 21%"}, {"frequency_cm-1": 83, "symmetry": "Ag", "relative_intensity": null, "raman_active": true, "kinetic_energy": "O 47%, Na 35%, P 18%"}, {"frequency_cm-1": 94, "symmetry": "Ag", "relative_intensity": null, "raman_active": true, "kinetic_energy": "O 66%, P 22%"}, {"frequency_cm-1": 113, "symmetry": "Au", "relative_intensity": 0, "raman_active": false, "kinetic_energy": "O 64%, Na 20%, P 16%"}, {"frequency_cm-1": 116, "symmetry": "Ag", "relative_intensity": null, "raman_active": true, "kinetic_energy": "O 62%, Na 22%, P 17%"}, {"frequency_cm-1": 120, "symmetry": "Au", "relative_intensity": 2, "raman_active": false, "kinetic_energy": "O 55%, Na 33%"}, {"frequency_cm-1": 122, "symmetry": "Au", "relative_intensity": 0, "raman_active": false, "kinetic_energy": "Na 57%, O 38%"}, {"frequency_cm-1": 127, "symmetry": "Ag", "relative_intensity": null, "raman_active": true, "kinetic_energy": "O 65%, P 23%"}, {"frequency_cm-1": 135, "symmetry": "Ag", "relative_intensity": null, "raman_active": true, "kinetic_energy": "O 50%, Na 44%"}, {"frequency_cm-1": 137, "symmetry": "Ag", "relative_intensity": null, "raman_active": true, "kinetic_energy": "O 49%, Na 35%, P 16%"}, {"frequency_cm-1": 145, "symmetry": "Au", "relative_intensity": 0, "raman_active": false, "kinetic_energy": "O 51%, Na 45%"}, {"frequency_cm-1": 150, "symmetry": "Ag", "relative_intensity": null, "raman_active": true, "kinetic_energy": "O 46%, Na 45%"}, {"frequency_cm-1": 159, "symmetry": "Au", "relative_intensity": 2, "raman_active": false, "kinetic_energy": "O 61%, Na 32%"}, {"frequency_cm-1": 167, "symmetry": "Ag", "relative_intensity": null, "raman_active": true, "kinetic_energy": "Na 66%, O 25%"}, {"frequency_cm-1": 169, "symmetry": "Ag", "relative_intensity": null, "raman_active": true, "kinetic_energy": "Na 58%, O 36%"}, {"frequency_cm-1": 172, "symmetry": "Au", "relative_intensity": 4, "raman_active": false, "kinetic_energy": "Na 76%, O 21%"}, {"frequency_cm-1": 177, "symmetry": "Au", "relative_intensity": 0, "raman_active": false, "kinetic_energy": "O 50%, Na 39%"}, {"frequency_cm-1": 183, "symmetry": "Ag", "relative_intensity": null, "raman_active": true, "kinetic_energy": "Na 67%, O 26%"}, {"frequency_cm-1": 193, "symmetry": "Au", "relative_intensity": 2, "raman_active": false, "kinetic_energy": "Na 71%, O 22%"}, {"frequency_cm-1": 194, "symmetry": "Ag", "relative_intensity": null, "raman_active": true, "kinetic_energy": "Na 65%, O 28%"}, {"frequency_cm-1": 206, "symmetry": "Au", "relative_intensity": 4, "raman_active": false, "kinetic_energy": "O 46%, Na 45%"}, {"frequency_cm-1": 207, "symmetry": "Au", "relative_intensity": 3, "raman_active": false, "kinetic_energy": "Na 68%, O 24%"}, {"frequency_cm-1": 212, "symmetry": "Ag", "relative_intensity": null, "raman_active": true, "kinetic_energy": "Na 49%, O 43%"}, {"frequency_cm-1": 217, "symmetry": "Ag", "relative_intensity": null, "raman_active": true, "kinetic_energy": "Na 50%, O 46%"}, {"frequency_cm-1": 224, "symmetry": "Au", "relative_intensity": 0, "raman_active": false, "kinetic_energy": "O 52%, Na 43%"}, {"frequency_cm-1": 227, "symmetry": "Au", "relative_intensity": 3, "raman_active": false, "kinetic_energy": "Na 61%, O 34%"}, {"frequency_cm-1": 227, "symmetry": "Ag", "relative_intensity": null, "raman_active": true, "kinetic_energy": "Na 73%, O 23%"}, {"frequency_cm-1": 234, "symmetry": "Au", "relative_intensity": 1, "raman_active": false, "kinetic_energy": "Na 53%, O 41%"}, {"frequency_cm-1": 240, "symmetry": "Ag", "relative_intensity": null, "raman_active": true, "kinetic_energy": "Na 80%"}, {"frequency_cm-1": 241, "symmetry": "Au", "relative_intensity": 10, "raman_active": false, "kinetic_energy": "Na 73%, O 23%"}, {"frequency_cm-1": 244, "symmetry": "Ag", "relative_intensity": null, "raman_active": true, "kinetic_energy": "O 61%, Na 33%"}, {"frequency_cm-1": 253, "symmetry": "Ag", "relative_intensity": null, "raman_active": true, "kinetic_energy": "Na 81%, O 17%"}, {"frequency_cm-1": 255, "symmetry": "Au", "relative_intensity": 3, "raman_active": false, "kinetic_energy": "Na 70%, O 26%"}, {"frequency_cm-1": 273, "symmetry": "Au", "relative_intensity": 2, "raman_active": false, "kinetic_energy": "O 67%, P 17%, Na 17%"}, {"frequency_cm-1": 283, "symmetry": "Ag", "relative_intensity": null, "raman_active": true, "kinetic_energy": "O 74%"}, {"frequency_cm-1": 291, "symmetry": "Ag", "relative_intensity": null, "raman_active": true, "kinetic_energy": "O 84%"}, {"frequency_cm-1": 305, "symmetry": "Au", "relative_intensity": 0, "raman_active": false, "kinetic_energy": "O 88%"}, {"frequency_cm-1": 318, "symmetry": "Ag", "relative_intensity": null, "raman_active": true, "kinetic_energy": "O 82%"}, {"frequency_cm-1": 321, "symmetry": "Au", "relative_intensity": 0, "raman_active": false, "kinetic_energy": "O 80%, P 18%"}, {"frequency_cm-1": 331, "symmetry": "Ag", "relative_intensity": null, "raman_active": true, "kinetic_energy": "O 88%"}, {"frequency_cm-1": 332, "symmetry": "Au", "relative_intensity": 0, "raman_active": false, "kinetic_energy": "O 92%"}, {"frequency_cm-1": 384, "symmetry": "Au", "relative_intensity": 0, "raman_active": false, "kinetic_energy": "O 79%, P 20%"}, {"frequency_cm-1": 387, "symmetry": "Ag", "relative_intensity": null, "raman_active": true, "kinetic_energy": "O 78%, P 20%"}, {"frequency_cm-1": 389, "symmetry": "Au", "relative_intensity": 3, "raman_active": false, "kinetic_energy": "O 76%, P 21%"}, {"frequency_cm-1": 391, "symmetry": "Ag", "relative_intensity": null, "raman_active": true, "kinetic_energy": "O 74%, P 23%"}, {"frequency_cm-1": 418, "symmetry": "Au", "relative_intensity": 0, "raman_active": false, "kinetic_energy": "O 97%"}, {"frequency_cm-1": 420, "symmetry": "Ag", "relative_intensity": null, "raman_active": true, "kinetic_energy": "O 97%"}, {"frequency_cm-1": 460, "symmetry": "Au", "relative_intensity": 61, "raman_active": false, "kinetic_energy": "O 55%, P 44%"}, {"frequency_cm-1": 465, "symmetry": "Au", "relative_intensity": 8, "raman_active": false, "kinetic_energy": "O 88%"}, {"frequency_cm-1": 468, "symmetry": "Ag", "relative_intensity": null, "raman_active": true, "kinetic_energy": "O 78%, P 22%"}, {"frequency_cm-1": 472, "symmetry": "Ag", "relative_intensity": null, "raman_active": true, "kinetic_energy": "O 70%, P 30%"}, {"frequency_cm-1": 503, "symmetry": "Au", "relative_intensity": 6, "raman_active": false, "kinetic_energy": "O 68%, P 32%"}, {"frequency_cm-1": 504, "symmetry": "Ag", "relative_intensity": null, "raman_active": true, "kinetic_energy": "O 69%, P 30%"}, {"frequency_cm-1": 508, "symmetry": "Au", "relative_intensity": 7, "raman_active": false, "kinetic_energy": "O 76%, P 24%"}, {"frequency_cm-1": 519, "symmetry": "Ag", "relative_intensity": null, "raman_active": true, "kinetic_energy": "O 84%"}, {"frequency_cm-1": 528, "symmetry": "Ag", "relative_intensity": null, "raman_active": true, "kinetic_energy": "O 66%, P 34%"}, {"frequency_cm-1": 532, "symmetry": "Au", "relative_intensity": 5, "raman_active": false, "kinetic_energy": "O 75%, P 24%"}, {"frequency_cm-1": 534, "symmetry": "Au", "relative_intensity": 3, "raman_active": false, "kinetic_energy": "O 76%, P 24%"}, {"frequency_cm-1": 540, "symmetry": "Ag", "relative_intensity": null, "raman_active": true, "kinetic_energy": "O 76%, P 23%"}, {"frequency_cm-1": 588, "symmetry": "Au", "relative_intensity": 6, "raman_active": false, "kinetic_energy": "O 83%, P 16%"}, {"frequency_cm-1": 597, "symmetry": "Ag", "relative_intensity": null, "raman_active": true, "kinetic_energy": "O 82%, P 17%"}, {"frequency_cm-1": 689, "symmetry": "Ag", "relative_intensity": null, "raman_active": true, "kinetic_energy": "O 61%, P 39%"}, {"frequency_cm-1": 690, "symmetry": "Au", "relative_intensity": 8, "raman_active": false, "kinetic_energy": "O 61%, P 39%"}, {"frequency_cm-1": 714, "symmetry": "Au", "relative_intensity": 6, "raman_active": false, "kinetic_energy": "P 65%, O 35%"}, {"frequency_cm-1": 730, "symmetry": "Ag", "relative_intensity": null, "raman_active": true, "kinetic_energy": "P 65%, O 35%"}, {"frequency_cm-1": 735, "symmetry": "Au", "relative_intensity": 1, "raman_active": false, "kinetic_energy": "P 66%, O 33%"}, {"frequency_cm-1": 739, "symmetry": "Ag", "relative_intensity": null, "raman_active": true, "kinetic_energy": "P 64%, O 36%"}, {"frequency_cm-1": 856, "symmetry": "Ag", "relative_intensity": null, "raman_active": true, "kinetic_energy": "O 87%", "motion": "stretches P–O"}, {"frequency_cm-1": 857, "symmetry": "Au", "relative_intensity": 100, "raman_active": false, "kinetic_energy": "O 87%", "motion": "stretches P–O"}, {"frequency_cm-1": 1026, "symmetry": "Au", "relative_intensity": 64, "raman_active": false, "kinetic_energy": "O 81%, P 19%", "motion": "stretches P–O"}, {"frequency_cm-1": 1031, "symmetry": "Ag", "relative_intensity": null, "raman_active": true, "kinetic_energy": "O 81%, P 19%", "motion": "stretches P–O"}, {"frequency_cm-1": 1056, "symmetry": "Au", "relative_intensity": 8, "raman_active": false, "kinetic_energy": "O 82%, P 18%", "motion": "stretches P–O"}, {"frequency_cm-1": 1060, "symmetry": "Ag", "relative_intensity": null, "raman_active": true, "kinetic_energy": "O 83%, P 17%", "motion": "stretches P–O"}, {"frequency_cm-1": 1087, "symmetry": "Au", "relative_intensity": 21, "raman_active": false, "kinetic_energy": "O 81%, P 19%", "motion": "stretches P–O"}, {"frequency_cm-1": 1089, "symmetry": "Ag", "relative_intensity": null, "raman_active": true, "kinetic_energy": "O 79%, P 21%", "motion": "stretches P–O"}, {"frequency_cm-1": 1090, "symmetry": "Au", "relative_intensity": 2, "raman_active": false, "kinetic_energy": "O 82%, P 18%", "motion": "stretches P–O"}, {"frequency_cm-1": 1094, "symmetry": "Ag", "relative_intensity": null, "raman_active": true, "kinetic_energy": "O 80%, P 20%", "motion": "stretches P–O"}, {"frequency_cm-1": 1154, "symmetry": "Au", "relative_intensity": 15, "raman_active": false, "kinetic_energy": "O 69%, P 31%", "motion": "stretches P–O"}, {"frequency_cm-1": 1156, "symmetry": "Ag", "relative_intensity": null, "raman_active": true, "kinetic_energy": "O 70%, P 30%", "motion": "stretches P–O"}, {"frequency_cm-1": 1256, "symmetry": "Au", "relative_intensity": 1, "raman_active": false, "kinetic_energy": "O 55%, P 45%", "motion": "stretches P–O"}, {"frequency_cm-1": 1259, "symmetry": "Ag", "relative_intensity": null, "raman_active": true, "kinetic_energy": "O 54%, P 46%", "motion": "stretches P–O"}, {"frequency_cm-1": 1266, "symmetry": "Ag", "relative_intensity": null, "raman_active": true, "kinetic_energy": "O 55%, P 45%", "motion": "stretches P–O"}, {"frequency_cm-1": 1274, "symmetry": "Au", "relative_intensity": 75, "raman_active": false, "kinetic_energy": "O 53%, P 47%", "motion": "stretches P–O"}, {"frequency_cm-1": 1288, "symmetry": "Ag", "relative_intensity": null, "raman_active": true, "kinetic_energy": "O 54%, P 46%", "motion": "stretches P–O"}, {"frequency_cm-1": 1293, "symmetry": "Au", "relative_intensity": 14, "raman_active": false, "kinetic_energy": "O 55%, P 45%", "motion": "stretches P–O"}]}, "structure": {"cell": {"a": 7.017, "b": 7.066, "c": 7.832, "alpha": 93.61, "beta": 103.12, "gamma": 90.01}, "sites": [["Na", "2i", 0.0551, 0.2516, 0.2799], ["Na", "2i", 0.256, 0.4769, 0.0148], ["Na", "2i", 0.4215, 0.7434, 0.7017], ["P", "2i", 0.0405, 0.7369, 0.3187], ["P", "2i", 0.2806, 0.9461, 0.1162], ["P", "2i", 0.3792, 0.2644, 0.6784], ["O", "2i", 0.0431, 0.5623, 0.2016], ["O", "2i", 0.1271, 0.7334, 0.5099], ["O", "2i", 0.132, 0.9133, 0.2424], ["O", "2i", 0.1772, 0.1839, 0.7105], ["O", "2i", 0.2424, 0.8062, 0.962], ["O", "2i", 0.2755, 0.1541, 0.0956], ["O", "2i", 0.3658, 0.2694, 0.4873], ["O", "2i", 0.4415, 0.4381, 0.7968], ["O", "2i", 0.4893, 0.9124, 0.247]], "relaxed_in": "r²SCAN", "starting_structure": "a calculated one from the Materials Project"}, "ground_state": {"method": "r²SCAN", "program": "dft", "energy_above_hull_meV_per_atom": 0, "magnetic_order": "none"}, "notes_on_the_results": {"notes": ["The Born charges, as means over directions and each element's atoms, are 1.12 for Na, 3.33 for P and −1.48 for O. A line's dipole needn't follow from the mean Born charges, since their principal values run from −3.33 to −0.85 for O."]}, "run_times": {"this_property": ["r²SCAN DFPT Γ-point phonons, permittivity and Born charges with their ground state (30 atoms, 24 k-points, further k-points of its own for the field's response): 53 s on 16 vCPUs (AMD EPYC)."]}}